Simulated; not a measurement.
{"formula": "ErCu3O2(SeO3)2Cl", "space_group": "Pmmn", "property": "lattice thermal conductivity", "of": {"temperature_K": 600}, "method": {"name": "the phonons' Boltzmann equation with three-phonon, four-phonon and isotope scattering but none by spins, and wave-like tunnelling between branches, on forces from r²SCAN", "program": "Our DFT code, phono3py 4.13 and FourPhonon 1.3, with our own scripts for the force constants", "known_error": "In our tests near 300 K, some in PBEsol, crystals that were too anharmonic for this method or had imaginary modes came out at 0.3 to 4 times the measured value."}, "notes": ["The forces are those of the ferromagnetic state that was calculated, at 0 K. Heat that the spins carry is left out, and so is their scattering of phonons. That scattering would lower the lattice's part, above all where the spins are disordered. In our test at 300 K, MnF₂, MnO and MnTe, and NiO and Fe₂O₃ with a U, came out at 0.7 to 1.4 times their measured conductivities, but Cr₂O₃ at 3.4 times.", "An element's sites are numbered in the order in which the structure lists them.", "Wavevectors q are in the reciprocal axes of the conventional cell.", "Our tests of these vibrations against measurement had no crystal with a partly filled 4f shell in the core.", "The remaining notes are on the crystal's structure and ground state.", "Er is calculated as trivalent, with its 4f electrons held in the core, so their moment and levels are left out. Its PAW file is pslibrary's, regenerated with an added f projector that was set by agreement with VASP.", "r²SCAN can choose the wrong magnetic order, or give one to a crystal that really has none."], "caution": "Some of these results are doubtful; see the notes after them.", "structure": {"origin_choice": 2, "cell": {"a": 6.266, "b": 9.402, "c": 6.958}, "sites": [["Er", "2a", 0.25, 0.25, 0.2641], ["Cu", "2a", 0.25, 0.25, 0.7942], ["Cu", "4c", 0, 0, 0], ["Se", "4e", 0.25, 0.5616, 0.5892], ["Cl", "2b", 0.25, 0.75, 0.1436], ["O", "4e", 0.25, 0.1121, 0.9969], ["O", "4e", 0.25, 0.1195, 0.5734], ["O", "8g", 0.0375, 0.5893, 0.7387]], "relaxed_in": "r²SCAN", "starting_structure": "a measured one from the Crystallography Open Database"}, "values": {"conductivity_W_per_m_K": null}, "ground_state": {"method": "r²SCAN", "program": "our DFT code", "energy_above_hull_meV_per_atom": 0, "magnetic_order_without_4f_moments": "ferromagnetic", "kind_of_order_is_decided_in_this_method": false}, "notes_on_the_results": {"notes": ["The conductivity isn't settled, since at 600 K the calculated widths of its phonons are on average 13.1% of their frequencies, and we trust this perturbation theory only up to 8%. Without four-phonon scattering, whose calculated rates are unsure once they are so high, the mean width would be 5.7%. The fitted force constants give no imaginary phonon.", "The solution itself came to 0.95 W/(m K), as a mean over directions. That and the figures below may be far off, and count as no values. In our tests, crystals that were too anharmonic mostly came out at 0.4 to 0.9 times their measured conductivities, but CuI at 4 times. The force constants were fitted to the forces in 48 randomly displaced supercells, with Born charges found by perturbation theory in our DFT code with PBEsol+U, on the crystal as relaxed in that, with a U of 7 eV on Cu.", "By direction, the solution came to 1.01 W/(m K) along a, 1.15 along b and 0.70 along c.", "The heat capacity is 2.82 MJ/(m³ K). In displacements as large as classical thermal motion's, the cubic forces are 23% of the harmonic ones. The strongest bonds set that figure, which says little of a loosely held atom. Over all the modes, most of which carry little heat, the phonons' widths are on average 13.1% of their frequencies, and would be 5.7% without four-phonon scattering. Four-phonon collisions make 32% of the scattering of those that carry the heat.", "Half of the heat is carried by phonons below 112 cm⁻¹, and nine tenths below 483, in a spectrum that reaches 822 and whose widest gap runs from 626 to 681. Half is carried by free paths of over 0.65 nm, in modes that hold 6.0% of the heat capacity. Half is carried by phonons that are faster than 1.6 km/s, and half by those that live longer than 0.51 ps. These medians follow whichever modes still carry the heat, so more scattering can raise them.", "By frequency, in steps of 100 cm⁻¹ from zero, the shares of the heat are 47, 19, 15, 6, 4 and 4%, with 5% above 600. By branch, counted from the lowest at each wavevector, the first 6 carry 15, 7, 1, 6, 3 and 2%, and the other 84 together 66%.", "These are the 8 modes with the largest shares of the heat on this mesh of 175 wavevectors, each with its number of equivalent wavevectors, its frequency, speed and lifetime, and their joint share: branch 4 at q = (0, 1/5, 0), ×2, 38 cm⁻¹, 5.2 km/s, 3.1 ps, 3.9%; branch 1 at q = (1/7, 1/5, 0), ×4, 27 cm⁻¹, 2.5 km/s, 5.4 ps, 3.2%; branch 1 at q = (0, 1/5, 0), ×2, 17 cm⁻¹, 2.5 km/s, 10 ps, 2.9%; branch 2 at q = (1/7, 0, 0), ×2, 21 cm⁻¹, 2.8 km/s, 7.2 ps, 2.8%; branch 1 at q = (1/7, 0, 0), ×2, 18 cm⁻¹, 2.4 km/s, 8.4 ps, 2.5%; branch 1 at q = (0, 0, 1/5), ×2, 22 cm⁻¹, 2.1 km/s, 4.3 ps, 1.4%; branch 4 at q = (0, 2/5, 1/5), ×4, 45 cm⁻¹, 2.3 km/s, 3.2 ps, 1.3%; branch 1 at q = (1/7, 1/5, 1/5), ×8, 34 cm⁻¹, 2.2 km/s, 1.4 ps, 1.2%. The modes nearest Γ also stand for the longer waves that the mesh misses, so their shares, and those of the lowest frequencies, depend on the mesh. The four-phonon rates are sampled at random, so the lifetime and share of a mode that is scattered mostly that way can be far off.", "It would be 46% higher without four-phonon scattering, the same with one isotope of each element, and the same by relaxation times, which treat every collision as resisting the flow. Tunnelling between modes gives 61% of it, or 0.58 W/(m K), which is left out of the shares of the heat above. Our own correction for the longest sound waves, which phono3py's mesh samples poorly, gives 3% of the conductivity. In grains of 100 nm, whose walls scatter every phonon, it is 0.94 W/(m K), or 99% as much. That includes 0.58 W/(m K) of tunnelling, which was calculated again with the walls' scattering added to the modes' widths. Of the heat in those grains, tunnelling aside, half is carried below 120 cm⁻¹ and nine tenths below 491, and the lowest three branches carry 21%. With tunnelling, the conductivity within such a grain is 0.99 W/(m K) along a, 1.12 along b and 0.70 along c. Tunnelling isn't calculated again for the mean values without four-phonon scattering and with one isotope of each element, but is held at 0.58 W/(m K).", "By the fitted force constants, the lowest optical mode at Γ is 36 cm⁻¹, moving the atoms mostly along a, with 68% of its kinetic energy on Cl and 32% on Cu (28% on Cu2); and the lowest mode of the waves that double the cell, at q = (0, 1/2, 0), is 31 cm⁻¹, moving the atoms mostly along a, with 50% of its kinetic energy on Cu (45% on Cu2), 18% on Cl, 13% on Se and 11% on O. Under 40 cm⁻¹ the fit can be off by tens of cm⁻¹, and can hide a weak instability. A mode can be low because its atoms are heavy, so these shares needn't show which atom is held most loosely.", "At 600 K its phonons are strongly damped. Heat then also shifts their frequencies, which is left out, and can change the value by a third or more. The 4f levels of Er, which scatter phonons and hold heat in a real crystal, are left out.", "A separate calculation of its harmonic spectrum, by frozen waves, found no imaginary mode at its own wavevectors.", "The remaining notes are on the crystal's structure and ground state.", "The magnetic order is undecided, since the lowest states are too close to rank with confidence.", "The gap depends on the order: in r²SCAN and on the same k-points, another state, with opposed spins and no net moment, has a gap that is 0.11 eV wider.", "Without a U, the gap in r²SCAN of a compound with moments on an open d shell can be several times too narrow."]}, "run_times": {"this_property": ["Drawing of randomly displaced supercells: 3 s on 4 vCPUs (AMD EPYC).", "Our DFT code, r²SCAN single point, 52 runs (spin-polarised): from 54 s (150 atoms, 4 k-points) to 4.5 min (150 atoms, 6 k-points) on 16 vCPUs, summing to 1.7 h.", "Our DFT code, PBEsol+U single point, 2 runs (30 atoms, 24 k-points, spin-polarised): 83 s to 1.9 min each on 4 vCPUs (Intel Xeon).", "Our DFT code, PBEsol+U search for the lowest filling of the orbitals (30 atoms, 8 k-points, spin-polarised, light settings): 8.1 min on 4 vCPUs (Intel Xeon).", "Our DFT code, PBEsol+U relaxation, 2 runs (30 atoms, spin-polarised): 1.9 min (24 k-points, 7 steps) and 2.0 min (96 k-points, 2 steps) on 16 vCPUs (Intel Xeon).", "Our DFT code, PBEsol+U single point with band energies, 3 runs (30 atoms, 96 k-points, spin-polarised): from 36 s (bands at 30 k-points) to 1.9 min (bands at 54 k-points) on 16 vCPUs, summing to 3.7 min.", "Our DFT code, PBEsol+U DFPT permittivity and Born charges with their ground state (30 atoms, 36 k-points, 144-point k-mesh for the field's response in a reduced basis, spin-polarised): 15 min on 16 vCPUs (Intel Xeon).", "phono3py and FourPhonon, phonon Boltzmann transport with three-phonon scattering and randomly sampled four-phonon processes, after a fit of force constants to given forces (30 atoms, 175 three-phonon q-points): 11 min on 16 vCPUs (Intel Xeon).", "Together these used 36 vCPU-hours."]}}